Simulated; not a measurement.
{"formula": "BaSr3In3", "space_group": "R-3m", "property": "orbital make-up of the electronic states", "method": {"name": "r²SCAN, with Löwdin's projections of the states", "program": "our DFT code", "known_error": "In our tests on 61 crystals, our DFT code and VASP agreed within 0.05 eV on a centre and 1 point on a share nine times in ten, but another choice of orbitals often changes a share by 10 to 60% of itself, and typically moves a centre by 0.1 eV, or by 0.3 for an early metal's d and 0.7 for a metal's p."}, "notes": ["Our DFT code projects the states on free atoms' orbitals, made orthogonal by Löwdin's method, and our own script averages over energy, so counts and shares are approximate.", "A shell's centre is the mean energy of the middle 80% of its filled states, over all its element's atoms, and its marks are the means around their 10% and 90% points. Its count includes its share of the bonds, so a formally empty shell has one too.", "Energies are from the Fermi level, and states are counted down to −17 eV. A shell may have gaps between its marks, so its centre is a mean and needn't be a level. Weight in a distant band can pull a mark far out, and the centre too.", "Densities of states are of both spins, and are converged to about 5%, except beside narrow peaks and in dips. Those at the Fermi level are averaged over about 0.1 eV, so beside a steep edge they take in its tail.", "The rest of the states lies in shells that aren't named, such as most elements' outer s, or in no orbital, as between the atoms. Most metals' empty p shells aren't projected on, so their neighbours' counts and shares take in part of that weight.", "The empty d shells of Ba and Sr are projected on for the shares, and not for the counts.", "The d shells of Ba and Sr are wide enough to take in part of the neighbours' states, so their weight at the Fermi level can be too high.", "These states are calculated without spin–orbit coupling, which would split Ba 5p and In 5p."], "values": {"filled_shells": {"Ba 5p": {"electrons_per_atom": 5.9, "centre_eV": -13.87, "lower_mark_eV": -14.1, "upper_mark_eV": -13.8}, "In 5s": {"electrons_per_atom": 1.7, "centre_eV": -4.97, "lower_mark_eV": -5.8, "upper_mark_eV": -3.1}, "In 5p": {"electrons_per_atom": 2.9, "centre_eV": -0.87, "lower_mark_eV": -2.5, "upper_mark_eV": -0.2}}, "states_at_the_fermi_level_per_eV_per_atom": 0.78, "mean_states_per_eV_per_atom_in_ranges_from_the_fermi_level": {"−1.5 to 0 eV": 0.86, "−0.3 to 0 eV": 0.93, "0 to 0.3 eV": 0.59, "0 to 1.5 eV": 0.55}, "shares_at_the_fermi_level_percent": {"In 5p": 58, "Sr 4d": 23, "Ba 5d": 12, "In 5s": 2, "the rest": 5}, "states_at_the_fermi_level_per_eV_per_atom_of_its_element": {"Ba 5d": 0.66, "Sr 4d": 0.42, "In 5s": 0.037, "In 5p": 1.05}}, "structure": {"cell": {"a": 11.63, "c": 7.058}, "sites": [["Ba", "3a", 0, 0, 0], ["Sr", "9e", 0.5, 0, 0], ["In", "9d", 0.5, 0, 0.5]], "relaxed_in": "r²SCAN", "starting_structure": "a calculated one from the Alexandria database"}, "ground_state": {"method": "r²SCAN", "program": "our DFT code", "energy_above_hull_meV_per_atom": 66, "magnetic_order": "none"}, "notes_on_the_results": {"notes": ["Within 1.5 eV of the Fermi level the density of states, per eV and atom and averaged over about 0.1 eV, is highest (1.28) at −0.40 eV. It stays above half of that from −0.88 to +0.08 eV. Within 1.5 eV of the Fermi level it is lowest (0.33) at +0.80 eV."]}, "run_times": {"this_property": ["Our DFT code, r²SCAN single point with density of states, 2 runs (7 atoms, 6×6×6 k-mesh, 12×12×12 k-mesh for the density of states): 22 to 23 s each on 16 vCPUs (AMD EPYC).", "Of these, the runs added for the analysis of the shells (methods run: r²SCAN) used 5.9 vCPU-minutes.", "Of these, the runs added for the analysis of the Fermi level (methods run: r²SCAN) used 6.1 vCPU-minutes.", "A calculation may also rest on runs that weren't added for it."]}}